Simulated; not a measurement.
{"formula": "V4AlC2", "space_group": "Cmcm", "property": "orbital make-up of the electronic states", "method": {"name": "r²SCAN, with Löwdin's projections of the states", "program": "our DFT code", "known_error": "In our tests on 61 crystals, our DFT code and VASP agreed within 0.05 eV on a centre and 1 point on a share nine times in ten, but another choice of orbitals often changes a share by 10 to 60% of itself, and typically moves a centre by 0.1 eV, or by 0.3 for an early metal's d and 0.7 for a metal's p."}, "notes": ["Our DFT code projects the states on free atoms' orbitals, made orthogonal by Löwdin's method, and our own script averages over energy, so counts and shares are approximate.", "A shell's centre is the mean energy of the middle 80% of its filled states, over all its element's atoms, and its marks are the means around their 10% and 90% points. Its count includes its share of the bonds, so a formally empty shell has one too.", "Energies are from the Fermi level, and states are counted down to −17 eV. A shell may have gaps between its marks, so its centre is a mean and needn't be a level. Weight in a distant band can pull a mark far out, and the centre too.", "Densities of states are of both spins, and are converged to about 5%, except beside narrow peaks and in dips. Those at the Fermi level are averaged over about 0.1 eV, so beside a steep edge they take in its tail.", "The rest of the states lies in shells that aren't named, such as most elements' outer s, or in no orbital, as between the atoms. Most metals' empty p shells aren't projected on, so their neighbours' counts and shares take in part of that weight."], "values": {"filled_shells": {"V 3d": {"electrons_per_atom": 3.9, "centre_eV": -2.49, "lower_mark_eV": -6.0, "upper_mark_eV": -0.5}, "Al 3p": {"electrons_per_atom": 2.4, "centre_eV": -3.03, "lower_mark_eV": -6.4, "upper_mark_eV": -1.5}, "C 2p": {"electrons_per_atom": 3.3, "centre_eV": -4.39, "lower_mark_eV": -6.0, "upper_mark_eV": -2.9}}, "states_at_the_fermi_level_per_eV_per_atom": 0.55, "mean_states_per_eV_per_atom_in_ranges_from_the_fermi_level": {"−1.5 to 0 eV": 0.53, "−0.3 to 0 eV": 0.57, "0 to 0.3 eV": 0.65, "0 to 1.5 eV": 0.79}, "shares_at_the_fermi_level_percent": {"V 3d": 92, "Al 3p": 3, "C 2p": 3, "the rest": 3}, "states_at_the_fermi_level_per_eV_per_atom_of_its_element": {"V 3d": 0.88, "Al 3p": 0.1, "C 2p": 0.05}}, "structure": {"cell": {"a": 3.034, "b": 9.915, "c": 10.487}, "sites": [["V", "4a", 0, 0, 0], ["V", "4c", 0, 0.4067, 0.25], ["V", "8f", 0, 0.2563, 0.6041], ["Al", "4c", 0, 0.1085, 0.25], ["C", "8f", 0, 0.3656, 0.0593]], "relaxed_in": "r²SCAN", "starting_structure": "a calculated one from the Alexandria database"}, "ground_state": {"method": "r²SCAN", "program": "our DFT code", "energy_above_hull_meV_per_atom": 101, "magnetic_order": "none"}, "notes_on_the_results": {"notes": ["Within 1.5 eV of the Fermi level the density of states, per eV and atom and averaged over about 0.1 eV, is highest (1.22) at the upper end of that range. Within 1.5 eV of the Fermi level it is lowest (0.38) at −0.45 eV."]}, "run_times": {"this_property": ["Our DFT code, r²SCAN single point with density of states (14 atoms, 576 k-points, 3,703-point k-mesh for the density of states): 44 s on 16 vCPUs (AMD EPYC)."]}}